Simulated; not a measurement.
{"formula": "CaCuAs", "space_group": "P6_3/mmc", "property": "point defect", "of": {"defect": "Ca vacancy"}, "method": {"name": "r²SCAN supercell at one k-point, searched from several starting structures in PBEsol, corrected for its size, and set against HSE06's band edges", "program": "VASP 6.6.1, with our DFT code for the band edges and the permittivity, and pydefect 0.10.1 for the correction"}, "notes": ["Charges from +2 to −2 were calculated, in a supercell of 48 atoms whose images lie 10.7 Å apart. There, at one mean-value k-point, away from Γ, VASP relaxed eight defect structures with PBEsol, and then, with r²SCAN, the best at each charge that the defect held. A relaxation stops, often at its first step in the second functional, once it is predicted to gain under 4 meV more in the first or 8 meV in the second, and that gain is counted. One that runs out of steps may have up to 50 meV left. The size correction (after Kumagai and Oba) uses a static permittivity of 20 to 22 by axis.", "At a charge of 0 or above, the vacancy's holes can bond the anions around it in many ways. So further starting structures brought those anions together, or moved one towards the empty site. The most promising new structures, if any, were also relaxed in r²SCAN, and count where it finds them clearly lower. A still lower one isn't ruled out."], "caution": "Some of these results are doubtful; see the notes after them.", "structure": {"cell": {"a": 4.158, "c": 7.945}, "sites": [["Ca", "2a", 0, 0, 0], ["Cu", "2c", "1/3", "2/3", 0.25], ["As", "2d", "1/3", "2/3", 0.75]], "relaxed_in": "r²SCAN", "starting_structure": "a calculated one from the Materials Project"}, "values": {"host_band_gap_eV": 0.52, "stable_charges": [0, -1, -2], "transition_levels": [{"charges": "0/-1", "above_valence_band_eV": 0.01, "below_conduction_band_eV": 0.51, "kind": "shallow acceptor"}, {"charges": "-1/-2", "above_valence_band_eV": 0.03, "below_conduction_band_eV": 0.49, "kind": "shallow acceptor"}], "formation_energy_with_fermi_level_at_valence_band_top_eV": {"0": 0.3, "-1": 0.3, "-2": 0.33}, "formation_energy_with_fermi_level_in_mid_gap_eV": -0.19, "growth_for_these_energies": {"favours_the_defect": "most", "chemical_potentials_from_elements_at_0_K_eV": {"Ca": -2.75}, "in_equilibrium_with": ["solid Ca₂Cu₃As₄ from our own calculations", "solid CaCu₄As₂ (structure by analogy)"]}, "opposite_growth": {"chemical_potentials_from_elements_at_0_K_eV": {"Ca": -1.2}, "in_equilibrium_with": ["elemental Cu", "solid Ca₃As₂ from our own calculations"], "adds_to_formation_energy_eV": 1.55}}, "ground_state": {"method": "r²SCAN", "program": "our DFT code", "energy_above_hull_meV_per_atom": 0, "magnetic_order": "none"}, "notes_on_the_results": {"notes": ["Aligned by the mean electrostatic potential, HSE06's valence-band top lies 0.27 eV below r²SCAN's, and its conduction-band bottom 0.12 eV above r²SCAN's, whose gap is 0.13 eV with the supercell's settings. Unless it is said below, a deep level stays put while those edges move, so its depth changes by that edge's shift.", "The level (0/−1) is shallow: no deeper state of its hole was found by a search that began in PBEsol, and a hydrogen-like model with a calculated band mass of 0.2 free-electron masses binds it by under 0.01 eV. The level (−1/−2) is shallow: no deeper state of its hole was found by a search that began in PBEsol, and a hydrogen-like model with a calculated band mass of 0.2 free-electron masses binds it by roughly 0.025 eV.", "At a charge of −2, its 6 nearest Cu (at first 3.12 Å away) move about 0.05 Å inwards, and its 6 nearest As (at first 3.12 Å away) move about 0.05 Å outwards.", "With the Fermi level less than 0.35 eV below the conduction-band bottom its energy is below zero, so it would form until it had pushed the Fermi level back.", "With so narrow a gap in r²SCAN the bands are far from parabolic, so the band mass is rough, and so is a shallow level's depth.", "The remaining notes are on the crystal's structure and ground state.", "In r²SCAN, a gap as narrow as this crystal's is often half the real one, or less."], "on_the_method": {"known_error": "This sort of defect wasn't checked systematically, but donors' levels deeper than 0.1 eV were 0.4 eV from measured ones on average, and anion vacancies' 0.6 eV; formation energies were 0.5 eV off for Schottky and Frenkel pairs, nearly all in halides, and a like calculation of neutral oxygen vacancies was 0.8 eV off."}}, "run_times": {"this_property": ["Our DFT code, r²SCAN single point (6 atoms, 108 k-points): 4 s on 4 vCPUs (AMD EPYC).", "Our DFT code, HSE06 single point with band energies (6 atoms, 196 k-points, bands at 2 k-points): 40 s on 16 vCPUs (AMD EPYC).", "Our DFT code, r²SCAN single point with band energies (6 atoms, 196 k-points, bands at 4 k-points): 6 s on 4 vCPUs (AMD EPYC).", "Our DFT code, r²SCAN DFPT Γ-point phonons, permittivity and Born charges with their ground state (6 atoms, 256 k-points, further k-points of its own for the field's response): 41 s on 16 vCPUs (AMD EPYC).", "pydefect, finite-size charge corrections, 5 runs: 2 to 3 s each on 4 vCPUs (AMD EPYC), summing to 14 s.", "Its runs, timed or not, include those on the perfect crystal, and any on an element, but not those behind its hull of competing phases."]}}